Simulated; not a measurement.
{"formula": "YIrGe2", "space_group": "Immm", "property": "electric field gradients and quadrupole couplings", "method": {"name": "r²SCAN", "program": "dft", "known_error": "These runs use's own PAW data, which differ from the ground state's."}, "notes": ["The gradients are for atoms at rest. Vzz is the tensor's principal value of largest size. A coupling is the size of eQVzz/h, for the isotope's tabulated quadrupole moment Q (Stone, IAEA, INDC(NDS)-0833, 2021). A site's number counts its element's sites in the structure's order.", "Spin–orbit coupling is left out, which can move the gradients at and beside Ir. In our tests it moved some heavy elements' by next to nothing, and Bi's in Bi₂Se₃ by over half."], "values": {"sites": {"Y1": {"Vzz_1e21_V_per_m2": 6.73, "asymmetry": 0.6}, "Y2": {"Vzz_1e21_V_per_m2": -3.0, "asymmetry": 0.61}, "Ir": {"Vzz_1e21_V_per_m2": -15.4, "asymmetry": 0.75, "Vzz_axis": "towards a neighbouring Ge", "isotope": "191Ir", "quadrupole_coupling_size_MHz": 305, "highest_NQR_line_MHz": 166}, "Ge1": {"Vzz_1e21_V_per_m2": -15.5, "asymmetry": 0.36, "isotope": "73Ge", "quadrupole_coupling_size_MHz": 73.4, "highest_NQR_line_MHz": 12.1}, "Ge2": {"Vzz_1e21_V_per_m2": -6.8, "asymmetry": 0.16, "isotope": "73Ge", "quadrupole_coupling_size_MHz": 32.2, "highest_NQR_line_MHz": 5.36}, "Ge3": {"Vzz_1e21_V_per_m2": 11.5, "asymmetry": 0.33, "isotope": "73Ge", "quadrupole_coupling_size_MHz": 54.5, "highest_NQR_line_MHz": 9.0}}}, "structure": {"cell": {"a": 4.267, "b": 8.836, "c": 16.075}, "sites": [["Y", "4g", 0, 0.2396, 0], ["Y", "4i", 0, 0, 0.2058], ["Ir", "8l", 0, 0.2485, 0.3546], ["Ge", "4i", 0, 0, 0.4224], ["Ge", "4j", 0.5, 0, 0.0767], ["Ge", "8l", 0, 0.346, 0.201]], "relaxed_in": "r²SCAN", "starting_structure": "a calculated one from the Materials Project"}, "ground_state": {"method": "r²SCAN", "program": "dft", "energy_above_hull_meV_per_atom": 0, "magnetic_order": "none"}, "notes_on_the_results": {"notes": ["By Löwdin's projections in the DFT code, Ir's d orbitals hold 8.10 electrons, and dxy + dx²−y² − (dxz + dyz)/2 − dz² is −0.01, with z along the axis of Vzz. These counts move charge from anions to cations, so they compare only between sites with like neighbours, and to about 0.03 electron. A positive imbalance makes Vzz more positive, but uneven p orbitals, which aren't counted, often outweigh it.", "The gradient at Ir is less sure than the known error says.", "At Y1, Y2, Ge1, Ge2 and Ge3, a coarser mesh of k-points may change the gradient by up to a quarter, or by 0.04 × 10²¹ V/m² where it is small."]}, "run_times": {"this_property": ["r²SCAN single point with electric field gradients (16 atoms, 640 k-points): 80 s on 4 vCPUs (Intel Xeon).", "r²SCAN single point with electric field gradients on a coarser k-mesh as a check (16 atoms, 288 k-points): 61 s on 4 vCPUs (Intel Xeon).", "r²SCAN single point (16 atoms, 288 k-points): 18 s on 16 vCPUs (AMD EPYC).", "Together these used 14 vCPU-minutes."]}}